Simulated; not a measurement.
{"formula": "BaMgPdZn2", "space_group": "Imm2", "property": "orbital make-up of the electronic states", "method": {"name": "r²SCAN, with Löwdin's projections of the states", "program": "our DFT code", "known_error": "In our tests on 61 crystals, our DFT code and VASP agreed within 0.05 eV on a centre and 1 point on a share nine times in ten, but another choice of orbitals often changes a share by 10 to 60% of itself, and typically moves a centre by 0.1 eV, or by 0.3 for an early metal's d and 0.7 for a metal's p."}, "notes": ["Our DFT code projects the states on free atoms' orbitals, made orthogonal by Löwdin's method, and our own script averages over energy, so counts and shares are approximate.", "A shell's centre is the mean energy of the middle 80% of its filled states, over all its element's atoms, and its marks are the means around their 10% and 90% points. Its count includes its share of the bonds, so a formally empty shell has one too.", "In our tests against measurement (in arXiv:1505.05245 and arXiv:2007.11150), r²SCAN put the d states of Zn and Cd 1.6 to 3.2 eV too high.", "Energies are from the Fermi level, and states are counted down to −12 eV, or −17 for Ba 5p and Zn 3d. A shell may have gaps between its marks, so its centre is a mean and needn't be a level. Weight in a distant band can pull a mark far out, and the centre too.", "Densities of states are of both spins, and are converged to about 5%, except beside narrow peaks and in dips. Those at the Fermi level are averaged over about 0.1 eV, so beside a steep edge they take in its tail.", "The empty d shell of Ba is projected on for the shares, and not for the counts.", "The d shell of Ba is wide enough to take in part of the neighbours' states, so its weight at the Fermi level can be too high.", "These states are calculated without spin–orbit coupling, which would split Ba 5p."], "caution": "Some of these results are doubtful; see the notes after them.", "values": {"filled_shells": {"Ba 5p": {"electrons_per_atom": 6.0, "centre_eV": -13.65, "lower_mark_eV": -13.8, "upper_mark_eV": -13.4}, "Pd 4d": {"electrons_per_atom": 9.7, "centre_eV": -3.0, "lower_mark_eV": -3.7, "upper_mark_eV": -2.3}, "Zn 3d": {"electrons_per_atom": 10.0, "centre_eV": -7.36, "lower_mark_eV": -7.6, "upper_mark_eV": -7.1}}, "states_at_the_fermi_level_per_eV_per_atom": 0.47, "mean_states_per_eV_per_atom_in_ranges_from_the_fermi_level": {"−1.5 to 0 eV": 0.39, "−0.3 to 0 eV": 0.47, "0 to 0.3 eV": 0.48, "0 to 1.5 eV": 0.56}, "shares_at_the_fermi_level_percent": {"Ba 5d": 34, "Pd 4d": 6, "Zn 3d": 1, "the rest": 60}, "states_at_the_fermi_level_per_eV_per_atom_of_its_element": {"Ba 5d": 0.79, "Pd 4d": 0.13, "Zn 3d": 0.006}}, "structure": {"cell": {"a": 4.348, "b": 4.415, "c": 11.852}, "sites": [["Ba", "2a", 0, 0, 0], ["Mg", "2b", 0, 0.5, 0.2427], ["Pd", "2a", 0, 0, 0.6111], ["Zn", "2a", 0, 0, 0.3839], ["Zn", "2b", 0, 0.5, 0.7431]], "relaxed_in": "r²SCAN", "starting_structure": "a calculated one from the Alexandria database"}, "ground_state": {"method": "r²SCAN", "program": "our DFT code", "energy_above_hull_meV_per_atom": 73, "magnetic_order": "none"}, "notes_on_the_results": {"notes": ["Within 1.5 eV of the Fermi level the density of states, per eV and atom and averaged over about 0.1 eV, is highest (0.74) at +0.70 eV. Within 1.5 eV of the Fermi level it is lowest (0.23) at −1.00 eV.", "The rest of the states lies in shells that aren't named, such as most elements' outer s, or in no orbital, as between the atoms. At the Fermi level it is so large that the named shells are a poor description. Most metals' empty p shells aren't projected on, so their neighbours' counts and shares take in part of that weight."]}, "run_times": {"this_property": ["Our DFT code, r²SCAN single point with density of states, 2 runs (5 atoms, 9×9×9 k-mesh, 16×16×16 k-mesh for the density of states): 31 to 36 s each on 16 vCPUs (AMD EPYC).", "Of these, the runs added for the analysis of the shells (methods run: r²SCAN) used 9.6 vCPU-minutes.", "Of these, the runs added for the analysis of the Fermi level (methods run: r²SCAN) used 8.3 vCPU-minutes.", "A calculation may also rest on runs that weren't added for it."]}}